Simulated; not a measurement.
{"material": "amorphous SiO₂/largely crystalline HfO₂ with an oxide layer of 75% Sr and 25% Pr", "family": "dipole layers between amorphous silica and largely crystalline hafnia", "design": {"dopant": "Sr", "codopant": "Pr", "share": 25}, "added_cations_1e14_per_cm2": {"Pr": 1.81, "Sr": 5.44}, "method": "Learned potentials made this structure. NEP89 quenched the two films, and PET-MAD relaxed them, and then, with every mass set to 25 u, melted the middle of the stack at 5000 K, held it at 3200 K for 4.5 ps, cooled it to 1400 K in 9 ps and then to 100 K, and relaxed it. r²SCAN in our DFT code at 500 eV (PAW, Γ point, dipole correction) then relaxed it for up to 12 steps, towards 0.12 eV/Å. Atoms tagged 0 stayed where the potentials put them, and those tagged 2 moved as one body. The undoped stacks' and crystalline oxides' values were calculated beforehand in our DFT code, with the same PAW files. A threshold shift is the vacuum step of a blank, which is the same stack with a layer of HfO₂, less this stack's. The learned potential is poor for open 4f shells, so it melted La in place of Pr, and only the DFT relaxation tells the two apart. There Pr is trivalent, with its 4f electrons held in the core, so their levels are left out of the gap.", "check_against_measurements": "This method missed its check: for six elements, differences between mean shifts were 0.32 V off, where 0.25 was allowed and predicting no change gives 0.44. That supports a large change's direction, and not its size. The other quantities are unchecked. No measured shift was compared for Pr. Measured with Sr alone, in other stacks: the most negative of five caps of unknown dose (Kirsch et al., Applied Physics Letters, 2008), whose shifts were 0.25 to 0.6 V in size (Sivasubramani et al., VLSI Symposium 2007).", "limits": "There is no silicon channel, gate metal or fixed charge, and the layer was put at the interface by hand. The potentials have no explicit long-range electrostatics. PET-MAD's energies favour large dipoles more than r²SCAN's do, so it probably exaggerates differences between layers. The slab's free faces can set its gap. The melt's height is fixed by an assumed volume for each oxide, which the added thickness mostly repeats.", "note": "This is one small glass. Its step scatters from glass to glass by 0.6 to 1.2 V, depending on the layer, so only the mean of many is a prediction. A state's shares are as our DFT code divides it among the atoms, and another division would give other shares.", "caution": "Some of these results are doubtful; see the notes after them.", "zero_of_the_shifts": "The blank only adds HfO₂ to HfO₂, which should shift nothing, yet its vacuum step lies 0.26 ± 0.05 V from that of the stack with no layer, for an unknown cause. So the zero of these shifts is unsure by about that much, and those from the blank were mostly more negative than the measured ones.", "threshold_shift_of_all_cells_V": {"mean": -0.888, "standard_error": 0.077, "cells": 127, "mean_from_the_stack_with_no_layer": -0.621}, "r2SCAN": {"vacuum_step_hafnia_less_silica_eV": -0.2, "slab_gap_eV": 3.71, "highest_filled_state_shares": {"O": 0.94, "Si": 0.0, "Hf": 0.04, "Sr": 0.01, "Pr": 0.0}, "lowest_empty_state_shares": {"O": 0.61, "Si": 0.37, "Hf": 0.0, "Sr": 0.02, "Pr": 0.0}, "threshold_shift_V": -1.622, "largest_force_left_eV_per_angstrom": 0.115, "dopants": {"Pr": {"effective_coordination_number": 5.11, "oxygen_bond_angstrom": 2.442, "share_of_its_oxygens_on_Si": 0.3, "share_of_its_oxygens_on_Hf": 0.6}, "Sr": {"effective_coordination_number": 5.76, "oxygen_bond_angstrom": 2.57, "share_of_its_oxygens_on_Si": 0.5, "share_of_its_oxygens_on_Hf": 0.57}}, "Si_O_Si_bridges": 43, "oxygens_on_one_Si": 10, "O_O_bonds": 0}, "structure_from_the_learned_potentials": {"cell_angstrom": [10.5, 10.5, 29.0], "elements": "O O Si O O O O O O Si Si Si Si O O Si O Si O O O Si Si O O Si O O Si O O O O Si O Si Si O O Si O O O O O O O O Si O O O Si O O O O Si Si Si Si O Si Si O O O O O Si O O Hf O O Hf O Hf Hf O O O Hf Hf O O Hf O Hf O Hf O O O Hf O Hf O O O O O Hf O O O O O O O O O O O O O O O O Hf O O Hf Hf O O O Hf O O Hf Hf O O O Hf O O Hf Hf O Hf Hf Hf O Sr O Sr Sr Pr O O O O O Sr Sr Pr O Sr O", "tags": "11001001010010001110111011101010100111100110100101100101011000010011101021212121212121112222221211111221222211121111211111121122221122221221212211111111111111111", "positions_angstrom": [[2.79, 1.228, 14.904], [4.54, 8.645, 9.885], [0.344, 5.976, 6.156], [9.718, 9.804, 5.345], [4.889, 3.949, 10.466], [4.152, 6.838, 7.843], [7.251, 0.693, 5.229], [4.801, 3.716, 14.671], [0.529, 8.757, 7.463], [5.485, 8.068, 14.123], [0.458, 9.596, 8.835], [3.5, 6.407, 6.416], [9.53, 2.436, 14.577], [6.832, 5.11, 6.706], [0.654, 3.058, 7.888], [5.507, 4.121, 6.574], [6.936, 10.429, 9.701], [9.2, 8.474, 10.973], [7.346, 5.084, 9.073], [6.113, 8.684, 7.848], [2.717, 2.33, 9.431], [6.174, 3.923, 9.364], [7.01, 6.782, 12.1], [4.323, 5.068, 5.959], [8.949, 9.626, 12.098], [1.501, 8.28, 11.422], [7.019, 2.607, 9.843], [5.189, 3.599, 8.082], [1.051, 2.101, 9.168], [5.562, 2.706, 5.702], [10.37, 4.224, 16.501], [8.28, 10.356, 7.432], [4.582, 8.712, 12.801], [6.818, 10.139, 8.115], [4.544, 0.043, 5.312], [3.831, 2.607, 10.587], [6.484, 1.241, 10.512], [5.453, 6.722, 11.454], [9.538, 9.16, 9.559], [5.759, 1.071, 5.866], [3.595, 9.379, 7.463], [2.86, 7.337, 11.291], [7.481, 5.386, 12.625], [9.48, 6.137, 7.086], [3.263, 2.736, 12.09], [8.721, 3.647, 7.436], [3.735, 7.748, 5.454], [0.012, 7.53, 11.375], [0.486, 8.895, 5.829], [0.379, 2.239, 10.584], [7.934, 7.489, 10.946], [1.92, 6.02, 6.634], [4.563, 8.34, 8.267], [7.473, 0.012, 14.284], [1.916, 9.595, 5.384], [7.036, 1.037, 12.033], [0.292, 7.362, 5.26], [4.374, 7.953, 11.336], [8.225, 0.316, 12.903], [8.717, 0.44, 5.961], [3.476, 9.358, 5.835], [0.119, 4.393, 5.677], [10.071, 3.192, 6.671], [7.032, 10.058, 15.796], [9.642, 1.796, 5.959], [0.574, 0.648, 8.459], [1.545, 9.049, 12.825], [1.53, 9.206, 10.047], [4.868, 1.317, 10.646], [8.234, 5.179, 7.573], [5.045, 6.642, 14.737], [5.866, 0.78, 7.462], [6.571, 5.898, 22.245], [6.681, 5.733, 20.105], [4.822, 7.012, 21.954], [4.559, 9.674, 19.51], [6.57, 4.525, 23.717], [5.127, 4.239, 19.553], [1.324, 3.235, 23.345], [5.527, 8.262, 18.594], [3.073, 4.526, 23.715], [6.826, 3.186, 19.878], [8.322, 8.485, 23.34], [3.097, 1.822, 18.605], [1.325, 9.74, 21.758], [10.323, 8.511, 18.613], [8.385, 4.595, 19.504], [3.124, 8.603, 15.424], [3.071, 5.898, 22.242], [3.072, 9.775, 23.716], [10.072, 0.652, 22.241], [10.072, 4.528, 23.717], [3.072, 2.085, 23.771], [6.572, 7.335, 23.769], [2.475, 10.323, 16.176], [1.324, 4.489, 21.761], [10.327, 6.108, 16.857], [10.166, 3.434, 19.558], [4.988, 2.506, 18.273], [1.731, 3.223, 17.92], [1.92, 6.338, 16.1], [8.32, 4.49, 21.762], [8.322, 3.234, 23.344], [2.836, 8.497, 19.119], [10.072, 2.087, 23.769], [3.071, 7.334, 23.767], [4.822, 1.763, 21.954], [10.072, 7.338, 23.768], [5.734, 9.133, 15.348], [3.148, 0.634, 20.159], [6.32, 0.302, 19.836], [8.32, 9.739, 21.757], [6.552, 0.885, 16.571], [8.987, 0.885, 18.441], [1.799, 6.013, 13.437], [3.228, 3.421, 19.919], [8.322, 7.014, 21.953], [2.824, 6.006, 20.199], [10.07, 6.885, 15.037], [10.177, 2.545, 17.684], [0.684, 9.373, 15.797], [8.624, 5.992, 17.981], [9.984, 9.979, 17.285], [6.572, 0.649, 22.244], [5.084, 5.166, 17.757], [1.259, 6.093, 18.373], [10.071, 9.778, 23.71], [1.323, 8.485, 23.341], [4.822, 9.736, 21.76], [1.324, 1.766, 21.954], [1.27, 7.545, 19.764], [1.487, 4.468, 19.643], [4.823, 4.487, 21.759], [6.573, 2.085, 23.77], [6.573, 9.776, 23.716], [4.823, 8.482, 23.343], [10.14, 5.977, 20.233], [8.322, 1.766, 21.953], [3.072, 0.649, 22.245], [1.471, 7.584, 14.578], [1.322, 7.015, 21.952], [6.975, 1.654, 18.456], [10.071, 5.9, 22.245], [4.823, 3.234, 23.343], [1.186, 0.76, 17.679], [7.803, 7.984, 19.353], [9.764, 1.508, 15.908], [2.218, 3.899, 15.436], [3.96, 5.09, 12.751], [3.916, 7.115, 17.257], [8.251, 3.406, 14.643], [0.381, 3.159, 14.031], [9.377, 1.356, 13.292], [8.167, 3.297, 17.8], [8.174, 9.28, 16.63], [4.923, 1.507, 13.814], [1.254, 1.276, 12.581], [6.509, 4.577, 15.684], [3.868, 0.091, 17.687], [9.895, 5.222, 13.102], [6.91, 7.865, 13.333]]}, "structure_after_r2SCAN": {"cell_angstrom": [10.5, 10.5, 29.0], "elements": "O O Si O O O O O O Si Si Si Si O O Si O Si O O O Si Si O O Si O O Si O O O O Si O Si Si O O Si O O O O O O O O Si O O O Si O O O O Si Si Si Si O Si Si O O O O O Si O O Hf O O Hf O Hf Hf O O O Hf Hf O O Hf O Hf O Hf O O O Hf O Hf O O O O O Hf O O O O O O O O O O O O O O O O Hf O O Hf Hf O O O Hf O O Hf Hf O O O Hf O O Hf Hf O Hf Hf Hf O Sr O Sr Sr Pr O O O O O Sr Sr Pr O Sr O", "tags": "11001001010010001110111011101010100111100110100101100101011000010011101021212121212121112222221211111221222211121111211111121122221122221221212211111111111111111", "positions_angstrom": [[2.558, 1.336, 14.724], [4.513, 8.718, 9.844], [0.344, 5.976, 6.156], [9.718, 9.804, 5.345], [4.887, 3.957, 10.442], [4.152, 6.838, 7.843], [7.251, 0.693, 5.229], [4.643, 3.902, 14.545], [0.529, 8.757, 7.463], [5.308, 8.27, 14.004], [0.458, 9.596, 8.835], [3.5, 6.407, 6.416], [9.325, 2.49, 14.264], [6.832, 5.11, 6.706], [0.654, 3.058, 7.888], [5.507, 4.121, 6.574], [6.932, 10.421, 9.693], [9.187, 8.413, 10.923], [7.36, 5.061, 9.074], [6.113, 8.684, 7.848], [2.708, 2.335, 9.382], [6.178, 3.903, 9.367], [6.904, 6.897, 12.155], [4.323, 5.068, 5.959], [8.906, 9.553, 12.028], [1.489, 8.246, 11.318], [7.009, 2.59, 9.882], [5.189, 3.599, 8.082], [1.051, 2.106, 9.154], [5.562, 2.706, 5.702], [9.952, 4.483, 16.08], [8.28, 10.356, 7.432], [4.418, 8.828, 12.672], [6.818, 10.139, 8.115], [4.544, 0.043, 5.312], [3.813, 2.613, 10.547], [6.433, 1.212, 10.518], [5.414, 6.795, 11.398], [9.525, 9.122, 9.517], [5.759, 1.071, 5.866], [3.595, 9.379, 7.463], [2.84, 7.314, 11.166], [7.264, 5.548, 12.876], [9.48, 6.137, 7.086], [3.228, 2.769, 12.027], [8.721, 3.647, 7.436], [3.735, 7.748, 5.454], [0.02, 7.479, 11.248], [0.486, 8.895, 5.829], [0.358, 2.308, 10.541], [7.966, 7.36, 10.987], [1.92, 6.02, 6.634], [4.563, 8.34, 8.267], [7.637, -0.051, 14.286], [1.916, 9.595, 5.384], [6.904, 0.918, 12.043], [0.292, 7.362, 5.26], [4.315, 8.001, 11.266], [8.178, 0.244, 12.828], [8.717, 0.44, 5.961], [3.476, 9.358, 5.835], [0.119, 4.393, 5.677], [10.071, 3.192, 6.671], [6.858, 10.213, 15.686], [9.642, 1.796, 5.959], [0.574, 0.648, 8.459], [1.482, 9.084, 12.673], [1.552, 9.196, 9.976], [4.824, 1.315, 10.547], [8.234, 5.179, 7.573], [4.928, 6.85, 14.644], [5.866, 0.78, 7.462], [6.2, 6.176, 21.888], [6.323, 6.013, 19.758], [4.451, 7.289, 21.598], [4.236, 9.942, 19.181], [6.199, 4.803, 23.361], [4.788, 4.448, 19.23], [0.953, 3.512, 22.989], [5.212, 8.533, 18.288], [2.702, 4.803, 23.359], [6.527, 3.454, 19.551], [7.951, 8.762, 22.984], [2.714, 2.075, 18.284], [0.954, 10.018, 21.402], [9.986, 8.954, 18.565], [8.018, 4.936, 19.149], [2.923, 8.727, 15.239], [2.7, 6.176, 21.886], [2.7, 10.053, 23.36], [9.701, 0.929, 21.884], [9.701, 4.806, 23.361], [2.701, 2.362, 23.415], [6.201, 7.612, 23.413], [2.22, 10.432, 15.993], [0.952, 4.767, 21.405], [10.006, 6.344, 16.486], [9.782, 3.765, 19.189], [4.651, 2.711, 18.008], [1.333, 3.511, 17.573], [1.666, 6.417, 15.866], [7.949, 4.767, 21.406], [7.951, 3.512, 22.988], [2.508, 8.763, 18.733], [9.701, 2.364, 23.413], [2.7, 7.612, 23.411], [4.451, 2.041, 21.598], [9.701, 7.615, 23.412], [5.516, 9.432, 15.129], [2.789, 0.892, 19.82], [6.002, 0.562, 19.521], [7.949, 10.017, 21.4], [6.326, 1.122, 16.261], [8.676, 1.241, 18.155], [1.682, 6.075, 13.238], [2.841, 3.696, 19.554], [7.95, 7.292, 21.597], [2.472, 6.285, 19.83], [9.868, 7.051, 14.624], [9.78, 2.873, 17.339], [0.429, 9.411, 15.714], [8.277, 6.283, 17.558], [9.747, 10.274, 17.108], [6.201, 0.926, 21.888], [4.827, 5.355, 17.47], [0.817, 6.442, 18.069], [9.7, 10.055, 23.354], [0.952, 8.762, 22.985], [4.451, 10.014, 21.404], [0.952, 2.044, 21.598], [0.937, 7.882, 19.473], [1.115, 4.768, 19.286], [4.452, 4.765, 21.403], [6.202, 2.362, 23.414], [6.202, 10.053, 23.36], [4.452, 8.76, 22.987], [9.712, 6.267, 19.887], [7.951, 2.043, 21.597], [2.701, 0.927, 21.889], [1.313, 7.668, 14.362], [0.951, 7.292, 21.596], [6.645, 1.933, 18.167], [9.7, 6.178, 21.889], [4.452, 3.511, 22.986], [0.956, 0.97, 17.441], [7.497, 8.32, 19.06], [9.593, 1.651, 15.65], [1.99, 4.074, 15.162], [3.88, 5.14, 12.613], [3.647, 7.261, 17.063], [7.959, 3.311, 14.286], [0.169, 3.259, 13.764], [9.315, 1.345, 13.038], [7.777, 3.611, 17.4], [7.868, 9.454, 16.679], [4.878, 1.662, 13.988], [1.235, 1.3, 12.515], [6.474, 4.826, 15.388], [3.625, 0.367, 17.394], [9.796, 5.285, 12.791], [6.754, 8.112, 13.223]]}, "notes_on_the_results": {"known_limit": "Where our DFT code holds a lanthanide's 4f shell in the core, it uses pslibrary's PAW files with an added f projector. That projector was set by agreement with VASP, so a repeat in VASP isn't wholly independent. "}, "run_times": ["melt and quench of 2 cells with the learned potential PET-MAD, 64 runs (161 atoms): 2,069 to 5,123 s each on 4 vCPUs (AMD EPYC, Intel Xeon).", "r²SCAN relaxation in our DFT code, 127 runs (161 atoms): 134 to 1,292 s each on 16 vCPUs (AMD EPYC, Intel Xeon).", "HSE06 single point in our DFT code, 4 runs (161 atoms): 418 to 782 s each on 16 vCPUs (AMD EPYC, Intel Xeon)."]}